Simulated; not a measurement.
{"formula": "Y2Mn4Co3C3", "space_group": "C2/c", "property": "orbital make-up of the electronic states", "method": {"name": "r²SCAN, with Löwdin's projections of the states", "program": "our DFT code", "known_error": "In our tests on 61 crystals, our DFT code and VASP agreed within 0.05 eV on a centre and 1 point on a share nine times in ten, but another choice of orbitals often changes a share by 10 to 60% of itself, and typically moves a centre by 0.1 eV, or by 0.3 for an early metal's d and 0.7 for a metal's p."}, "notes": ["Our DFT code projects the states on free atoms' orbitals, made orthogonal by Löwdin's method, and our own script averages over energy, so counts and shares are approximate.", "A shell's centre is the mean energy of the middle 80% of its filled states, over all its element's atoms, and its marks are the means around their 10% and 90% points. Its count includes its share of the bonds, so a formally empty shell has one too.", "Energies are from the Fermi level, and states are counted down to −12 eV, or −17 for Y 4d and C 2p. A shell may have gaps between its marks, so its centre is a mean and needn't be a level. Weight in a distant band can pull a mark far out, and the centre too.", "Densities of states are of both spins, and are converged to about 5%, except beside narrow peaks and in dips. Those at the Fermi level are averaged over about 0.1 eV, so beside a steep edge they take in its tail.", "The rest of the states lies in shells that aren't named, such as most elements' outer s, or in no orbital, as between the atoms. Most metals' empty p shells aren't projected on, so their neighbours' counts and shares take in part of that weight.", "The d shell of Y is wide enough to take in part of the neighbours' states, so its weight in the filled states and at the Fermi level can be too high.", "The remaining notes are on the crystal's structure and ground state.", "r²SCAN puts the magnetic metals Cr, Fe and Co too low in energy beside many of their compounds, so one that has been made can seem unstable, most of all where that element is among its competing phases.", "r²SCAN can give a metal moments that are too large, or that the real one lacks, and can choose the wrong order."], "structure": {"cell": {"a": 8.951, "b": 5.184, "c": 13.199, "beta": 102.51}, "sites": [["Y", "8f", 0.0412, 0.0809, 0.876], ["Mn", "8f", 0.1084, 0.4051, 0.0777], ["Mn", "8f", 0.2309, 0.4224, 0.4223], ["Co", "4e", 0, 0.4217, 0.25], ["Co", "8f", 0.2525, 0.3346, 0.7486], ["C", "4c", 0.25, 0.25, 0], ["C", "8f", 0.0916, 0.274, 0.5001]], "relaxed_in": "r²SCAN", "starting_structure": "a calculated one from the Open Quantum Materials Database"}, "values": {"filled_shells": {"Y 4d": {"electrons_per_atom": 2.3, "centre_eV": -3.1, "lower_mark_eV": null, "upper_mark_eV": -0.7}, "Mn 3d": {"electrons_per_atom": 5.7, "centre_eV": -2.81, "lower_mark_eV": -5.3, "upper_mark_eV": -0.9}, "Co 3d": {"electrons_per_atom": 7.7, "centre_eV": -2.6, "lower_mark_eV": -4.1, "upper_mark_eV": -1.0}, "C 2p": {"electrons_per_atom": 3.3, "centre_eV": -4.28, "lower_mark_eV": -6.1, "upper_mark_eV": -1.5}}, "states_at_the_fermi_level_per_eV_per_atom": 0.39, "mean_states_per_eV_per_atom_in_ranges_from_the_fermi_level": {"−1.5 to 0 eV": 0.74, "−0.3 to 0 eV": 0.3, "0 to 0.3 eV": 0.69, "0 to 1.5 eV": 0.8}, "shares_at_the_fermi_level_percent": {"Co 3d": 47, "Mn 3d": 30, "Y 4d": 9, "C 2p": 6, "the rest": 8}, "states_at_the_fermi_level_per_eV_per_atom_of_its_element": {"Y 4d": 0.2, "Mn 3d": 0.35, "Co 3d": 0.72, "C 2p": 0.098}}, "ground_state": {"method": "r²SCAN", "program": "our DFT code", "energy_above_hull_meV_per_atom": 190, "magnetic_order": "antiferromagnetic"}, "notes_on_the_results": {"notes": ["Part of Y 4d lies far down, among the s bands, which pull its lower mark down to −8.3 eV, so that isn't given as a value.", "Within 1.5 eV of the Fermi level the density of states, per eV and atom and averaged over about 0.1 eV, is highest (1.20) at the lower end of that range. Within 1.5 eV of the Fermi level it is lowest (0.32) at −0.20 eV."]}, "run_times": {"this_property": ["Our DFT code, r²SCAN single point with density of states (24 atoms, 192 k-points, 1,125-point k-mesh for the density of states, spin-polarised): 22 min on 16 vCPUs (Intel Xeon)."]}}